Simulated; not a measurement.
{"formula": "NaMnCl3", "space_group": "R-3", "property": "phonon spectrum", "method": {"name": "harmonic phonons by finite displacements in r²SCAN+U", "program": "The DFT code for the forces and phonopy 4.13 for the interpolation, with our own scripts for the force constants and sums", "known_error": "In our tests of r²SCAN on magnetic insulators, mostly with a U, the highest optical frequency at Γ, without any longitudinal shift, was typically 1% from the measured one and at worst 35% (17 crystals), and the entropy, which lacks the spins' part, up to 22% too low (4)."}, "notes": ["The force constants are from frozen waves at 4 distinct wavevectors, on a superlattice that is at least 13 Å across.", "The LO–TO splitting is from Born charges and ε∞ found by perturbation theory with PBEsol+U, on the crystal as relaxed in PBEsol+U, with a U of 3.9 eV on Mn, so the longitudinal modes and the highest frequency are less sure than the rest.", "The optical frequencies at Γ are without the shift of the longitudinal modes.", "The sums over the modes are given whether or not the crystal survives to each temperature, and leave out anharmonicity, thermal expansion and the spins' part.", "An instability between the calculated wavevectors could be missed, as could a weak one to a uniform strain.", "The Debye temperature is that of a Debye spectrum with the same mean frequency, and can lie far from the usual one, which rests on the sound waves.", "The dispersion's lines are in the reciprocal axes of the conventional cell, and run from Γ up to the wave that doubles the primitive cell. A point with * is interpolated, which is least sure for the lowest branches, and can make a real mode imaginary. At ζ = 0 the longitudinal modes have their shift for that direction.", "Wavevectors q are in the reciprocal axes of the conventional cell.", "The remaining notes are on the crystal's structure and ground state.", "In our tests on five chlorides and bromides, the gap in r²SCAN with a U was up to 1.5 eV too narrow.", "r²SCAN+U can choose the wrong magnetic order, or give one to a crystal that really has none."], "caution": "The crystal's structure or ground state is in some doubt; see the notes after the results.", "structure": {"cell": {"a": 6.601, "c": 18.607}, "sites": [["Na", "6c", 0, 0, 0.1471], ["Mn", "6c", 0, 0, 0.3405], ["Cl", "18f", 0.0111, 0.3707, 0.9222]], "relaxed_in": "r²SCAN+U (U = 1.7 eV on Mn)", "starting_structure": "a measured one from the Crystallography Open Database"}, "values": {"has_imaginary_modes": false, "highest_frequency_cm-1": 275, "optical_frequencies_at_gamma_cm-1": [88, 91, 91, 106, 109, 114, 114, 124, 124, 136, 136, 144, 144, 158, 176, 185, 185, 186, 186, 196, 196, 212, 224, 233, 240, 242, 242], "highest_longitudinal_frequency_at_gamma_cm-1": 275, "frequencies_at_zone_boundary_cm-1": {"q = (1/2, 0, 1/2)": [46, 60, 60, 77, 86, 90, 93, 97, 110, 114, 135, 138, 146, 151, 154, 154, 158, 162, 171, 177, 187, 188, 202, 210, 211, 224, 242, 242, 256, 258], "q = (0, 0, 3/2)": [49, 49, 69, 72, 72, 91, 99, 113, 113, 124, 124, 128, 149, 149, 153, 153, 160, 165, 174, 174, 183, 183, 203, 203, 209, 231, 238, 238, 257, 274], "q = (0, 1/2, 1)": [50, 59, 69, 76, 79, 97, 97, 101, 101, 110, 125, 125, 135, 146, 152, 155, 157, 171, 181, 183, 192, 196, 207, 218, 221, 228, 236, 243, 243, 247]}, "dispersion_cm-1": {"(ζ, 0, 0)": {"ζ = 0": [0, 0, 0, 88, 91, 91, 106, 109, 114, 120, 124, 124, 136, 139, 144, 144, 158, 176, 185, 185, 186, 189, 196, 212, 224, 233, 240, 242, 242, 274], "ζ = 3/4*": [44, 49, 69, 76, 84, 87, 95, 103, 113, 120, 126, 134, 138, 145, 146, 159, 164, 168, 177, 180, 183, 193, 201, 209, 212, 232, 239, 240, 250, 262], "ζ = 3/2": [50, 59, 69, 76, 79, 97, 97, 101, 101, 110, 125, 125, 135, 146, 152, 155, 157, 171, 181, 183, 192, 196, 207, 218, 221, 228, 236, 243, 243, 247]}, "(ζ, ζ, 0)": {"ζ = 0": [0, 0, 0, 88, 91, 91, 106, 109, 114, 120, 124, 124, 136, 139, 144, 144, 158, 176, 185, 185, 186, 189, 196, 212, 224, 233, 240, 242, 242, 274], "ζ = 1/3*": [58, 62, 68, 71, 77, 82, 93, 100, 108, 119, 125, 132, 138, 147, 151, 163, 165, 169, 176, 178, 187, 190, 209, 211, 213, 226, 233, 246, 248, 256], "ζ = 1/2": [50, 59, 69, 76, 79, 97, 97, 101, 101, 110, 125, 125, 135, 146, 152, 155, 157, 171, 181, 183, 192, 196, 207, 218, 221, 228, 236, 243, 243, 247]}, "(0, 0, ζ)": {"ζ = 0": [0, 0, 0, 88, 91, 91, 109, 114, 114, 118, 124, 124, 136, 136, 144, 144, 158, 185, 185, 186, 186, 196, 196, 199, 212, 229, 240, 242, 242, 275], "ζ = 3/4*": [31, 31, 52, 85, 85, 86, 101, 110, 110, 124, 124, 126, 142, 142, 152, 152, 156, 177, 177, 184, 187, 187, 199, 199, 211, 230, 240, 240, 250, 275], "ζ = 3/2": [49, 49, 69, 72, 72, 91, 99, 113, 113, 124, 124, 128, 149, 149, 153, 153, 160, 165, 174, 174, 183, 183, 203, 203, 209, 231, 238, 238, 257, 274]}}, "density_of_states": {"bin_width_cm-1": 20, "percent_of_modes": [0, 1, 5, 7, 10, 8, 10, 11, 11, 9, 10, 7, 8, 2]}, "mean_frequency_cm-1": 153, "mean_frequency_by_element_cm-1": {"Na": 152, "Mn": 147, "Cl": 156}, "debye_temperature_of_the_mean_frequency_K": 294, "widest_gap_cm-1": 0, "zero_point_energy_meV_per_atom": 28.5, "vibrational_free_energy_meV_per_atom": {"50 K": 28, "100 K": 24, "200 K": 3, "298 K": -29, "600 K": -170, "1000 K": -416}, "vibrational_entropy_J_per_K_mol_atoms": {"50 K": 4.0, "100 K": 12.6, "200 K": 26.4, "298 K": 35.6, "600 K": 52.6, "1000 K": 65.2}, "isochoric_heat_capacity_J_per_K_mol_atoms": {"50 K": 7.9, "100 K": 16.7, "200 K": 22.3, "298 K": 23.7, "600 K": 24.6, "1000 K": 24.8}, "isochoric_specific_heat_at_298_K_J_per_g_K": 0.643, "mean_on_site_force_constant_N_per_m": {"Na": 34, "Mn": 85, "Cl": 59}, "rms_displacement_along_one_axis_at_298_K_Å": {"Na": 0.154, "Mn": 0.127, "Cl": 0.14}, "rms_displacement_along_one_axis_at_0_K_Å": {"Na": 0.075, "Mn": 0.053, "Cl": 0.062}, "rms_displacement_by_axis_at_298_K_Å": {"Na": {"c": 0.156, "perpendicular to c": 0.154}, "Mn": {"c": 0.134, "perpendicular to c": 0.123}, "Cl": {"c": 0.144, "perpendicular to c": 0.138}}}, "ground_state": {"method": "r²SCAN+U", "program": "dft", "energy_above_hull_meV_per_atom": 5, "magnetic_order": "antiferromagnetic", "kind_of_order_is_decided_in_this_method": false}, "notes_on_the_results": {"notes": ["The zone's boundary is listed only where a wave doubles the cell. The softest mode there has 66% of its kinetic energy on Cl and 25% on Mn, and moves the atoms mostly perpendicular to c. Cl moves furthest.", "The spectrum has no gap wider than 6 cm⁻¹.", "The forces are those of its calculated antiferromagnetic order at 0 K.", "The remaining notes are on the crystal's structure and ground state.", "The magnetic order is undecided, since the lowest states are too close to rank with confidence."]}, "run_times": {"this_property": ["r²SCAN+U single point (20 atoms, 32 k-points, spin-polarised): 20 s on 4 vCPUs (AMD EPYC).", "r²SCAN+U single point, 47 runs (spin-polarised): from 11 s (20 atoms, 32 k-points) to 33 s (40 atoms, 16 k-points) on 16 vCPUs (AMD EPYC), summing to 17 min.", "PBEsol+U single point, 2 runs (20 atoms, spin-polarised): 8 s (25 k-points) and 27 s (98 k-points) on 4 vCPUs.", "PBEsol+U relaxation (20 atoms, 25 k-points, spin-polarised, 5 steps): 16 s on 4 vCPUs (Intel Xeon 6975P-C).", "PBEsol+U single point with band energies, 3 runs (20 atoms, 98 k-points, spin-polarised): from 22 s (bands at 15 k-points) to 67 s (bands at 51 k-points) on 4 vCPUs (Intel Xeon), summing to 2.3 min.", "PBEsol+U DFPT permittivity and Born charges with their ground state (20 atoms, 25 k-points, 96-point k-mesh for the field's response in a reduced basis, spin-polarised): 2.5 min on 16 vCPUs (AMD EPYC).", "phonopy, phonon spectrum and thermal properties from given force constants (10 atoms): 3 s on 4 vCPUs (AMD EPYC).", "phonopy, phonon density of states from given force constants (10 atoms): 2 s on 4 vCPUs (AMD EPYC).", "phonopy, phonon dispersion from given force constants (10 atoms): 2 s on 4 vCPUs (AMD EPYC).", "Together these used 5.5 vCPU-hours."]}}